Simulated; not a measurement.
{"material": "amorphous SiO₂/largely crystalline HfO₂ with an oxide layer of 50% Gd and 50% Sc, at 3.6×10¹⁴ cations/cm²", "family": "thinner and thicker dipole layers between amorphous silica and largely crystalline hafnia", "design": {"dopant": "Gd", "codopant": "Sc", "share": 50, "cations": 4}, "added_cations_1e14_per_cm2": {"Gd": 1.81, "Sc": 1.81}, "method": "Learned potentials made this structure. NEP89 quenched the two films, and PET-MAD relaxed them, and then, with every mass set to 25 u, melted the middle of the stack at 5000 K, held it at 3200 K for 4.5 ps, cooled it to 1400 K in 9 ps and then to 100 K, and relaxed it. r²SCAN in VASP at 420 eV (PAW, Γ point, dipole correction) then relaxed it for up to 12 steps, towards 0.12 eV/Å. Atoms tagged 0 stayed where the potentials put them, and those tagged 2 moved as one body. A threshold shift is the vacuum step of a blank, which is the same stack with a layer of HfO₂, less this stack's. The learned potential is poor for open 4f shells, so it melted Y in place of Gd, and only the DFT relaxation tells the two apart. There Gd is trivalent, with its 4f electrons held in the core, so their levels are left out of the gap. Our DFT code has no PAW file of Eu, Gd or Yb with 4f in the core, so VASP calculated these cells. The undoped ones are our DFT code's. The blank's layer has as many cations as this one. What HSE06 adds to the blank is taken from a blank with eight. No cell was tested for whether bonds still join the silica to the hafnia.", "check_against_measurements": "At this dose the method failed its check. With La, Al and Y, mean shifts from the blank were 0.165 V off, where predicting no shift gives 0.166, though the three came out in the measured order. From the stack with no layer, which wasn't the check's zero, they were 0.05 V off. The measured values were interpolated or scaled from other doses, and the other elements and quantities are unchecked at this one. Measured with Gd alone, in other stacks: about −0.35 V from a cap of unknown dose, though +0.11 V without the gate's silicon overlayer (Caraveo-Frescas et al., Applied Physics Letters, 2012). Measured with Sc alone, in other stacks: −0.05 V for a whole film of its oxide, with fixed charge taken out (Adachi et al., ECS Transactions 11(4), 157, 2007).", "limits": "There is no silicon channel, gate metal or fixed charge, and the layer was put at the interface by hand. The potentials have no explicit long-range electrostatics. PET-MAD's energies favour large dipoles more than r²SCAN's do, so it probably exaggerates differences between layers. The slab's free faces can set its gap. The melt's height is fixed by an assumed volume for each oxide, which the added thickness mostly repeats.", "note": "This is one small glass. Its step scatters from glass to glass by 0.6 to 1.2 V, depending on the layer, so only the mean of many is a prediction. A state's shares are of its weight inside VASP's PAW spheres, and another division would give other shares.", "zero_of_the_shifts": "The blank only adds HfO₂ to HfO₂, which should shift nothing, yet its vacuum step lies 0.21 ± 0.05 V from that of the stack with no layer, for an unknown cause. So the zero of these shifts is unsure by about that much, and those from the blank were mostly more negative than the measured ones. This layer's mean shift is negative from the blank and positive from the stack with no layer, so the calculation doesn't show which way it moves a threshold.", "threshold_shift_of_all_cells_V": {"mean": -0.132, "standard_error": 0.083, "cells": 128, "mean_from_the_stack_with_no_layer": 0.081}, "r2SCAN": {"vacuum_step_hafnia_less_silica_eV": -1.746, "slab_gap_eV": 3.49, "highest_filled_state_shares": {"O": 0.97, "Si": 0.01, "Hf": 0.0, "Sc": 0.01, "Gd": 0.02}, "lowest_empty_state_shares": {"O": 0.19, "Si": 0.0, "Hf": 0.81, "Sc": 0.0, "Gd": 0.0}, "threshold_shift_V": 1.087, "largest_force_left_eV_per_angstrom": 0.12, "dopants": {"Gd": {"effective_coordination_number": 5.86, "oxygen_bond_angstrom": 2.319, "share_of_its_oxygens_on_Si": 0.38, "share_of_its_oxygens_on_Hf": 0.69}, "Sc": {"effective_coordination_number": 4.92, "oxygen_bond_angstrom": 2.071, "share_of_its_oxygens_on_Si": 0.55, "share_of_its_oxygens_on_Hf": 0.64}}, "Si_O_Si_bridges": 43, "oxygens_on_one_Si": 11, "O_O_bonds": 0}, "structure_from_the_learned_potentials": {"cell_angstrom": [10.5, 10.5, 28.0], "elements": "O O Si O O Si O O O O Si Si O Si O O Si Si Si O Si O O O Si Si O O O O Si Si O O O O Si O O O O O Si O Si Si O Si O O O O Si O O O O O O O O Si O Si Si Si O O Si O O O O O Hf O O O O O O Hf Hf Hf Hf O Hf Hf O O O O O O O Hf O Hf O O O O O O Hf O Hf Hf O O Hf O Hf O O O O O Hf Hf Hf O O Hf O O O Hf O O O Hf Hf O O Hf O O O O Hf Hf O O Sc O O O O Gd Gd Sc O O", "tags": "1001110011011110011100101001010001101000000101000011000101100111111101012112212121111221111122222121122112221122212211111111222211122122121122221111111111", "positions_angstrom": [[0.459, 2.216, 11.381], [4.109, 6.675, 7.518], [1.584, 4.051, 8.041], [9.334, 10.482, 12.222], [10.16, 4.73, 11.916], [2.859, 3.59, 10.668], [2.352, 7.379, 5.765], [8.678, 5.124, 7.658], [3.516, 2.169, 10.2], [8.977, 3.46, 9.811], [1.629, 8.667, 6.486], [9.668, 6.189, 12.671], [1.036, 9.209, 12.532], [1.577, 8.984, 9.637], [6.855, 0.976, 11.738], [1.655, 8.47, 8.112], [7.398, 9.168, 8.574], [2.02, 7.851, 12.255], [8.163, 1.112, 12.672], [3.244, 0.858, 14.072], [3.836, 0.393, 6.343], [2.869, 3.189, 7.574], [1.124, 6.537, 12.553], [0.127, 3.354, 7.877], [6.529, 5.615, 12.45], [7.943, 5.652, 6.294], [7.91, 9.407, 5.474], [2.327, 10.408, 9.814], [6.96, 10.434, 7.654], [0.027, 9.183, 10.138], [5.672, 6.67, 7.938], [6.789, 10.482, 6.034], [5.194, 10.15, 5.793], [2.295, 7.925, 10.639], [3.326, 7.954, 13.148], [5.534, 3.272, 6.7], [10.073, 9.142, 11.705], [0.074, 8.82, 5.998], [6.182, 8.06, 8.634], [6.534, 6.389, 6.607], [7.602, 4.289, 5.422], [2.514, 9.981, 6.091], [3.943, 3.288, 6.344], [4.95, 10.451, 10.241], [9.007, 8.393, 6.2], [6.276, 10.123, 11.096], [3.984, 0.674, 7.949], [2.973, 6.073, 6.512], [8.116, 2.613, 7.325], [3.692, 1.853, 5.589], [8.672, 2.619, 12.387], [1.679, 4.093, 9.666], [9.042, 3.619, 8.173], [3.614, 4.779, 5.69], [7.008, 1.477, 5.389], [6.248, 4.267, 11.524], [8.846, 6.849, 5.648], [2.559, 3.593, 12.252], [8.898, 8.822, 16.523], [8.65, 8.45, 7.799], [5.913, 5.393, 8.906], [3.71, 0.71, 9.542], [7.905, 0.804, 14.213], [9.723, 3.226, 11.277], [4.188, 0.61, 15.303], [5.43, 5.209, 10.435], [9.412, 7.714, 12.065], [3.914, 4.788, 10.38], [7.038, 2.917, 6.159], [7.508, 9.611, 10.111], [1.665, 5.462, 7.263], [0.709, 2.885, 14.368], [0.444, 6.038, 22.604], [10.005, 5.91, 14.271], [3.185, 6.056, 16.548], [8.084, 7.779, 20.596], [5.364, 0.784, 20.791], [3.462, 7.48, 18.05], [8.129, 2.527, 22.55], [4.227, 9.74, 18.994], [0.439, 2.538, 22.61], [5.23, 8.107, 13.789], [4.945, 8.879, 17.305], [0.046, 5.965, 16.176], [0.076, 9.826, 16.932], [0.437, 9.54, 22.611], [6.837, 4.278, 22.177], [8.254, 7.787, 18.194], [9.227, 9.538, 18.925], [1.561, 5.764, 17.835], [4.991, 1.905, 15.89], [9.023, 0.952, 16.797], [8.085, 4.276, 20.592], [8.129, 9.524, 22.556], [5.364, 4.283, 20.787], [1.586, 7.789, 22.182], [0.114, 0.786, 20.794], [2.782, 0.687, 18.488], [2.834, 7.795, 20.595], [4.596, 4.796, 16.791], [9.251, 2.51, 18.972], [8.084, 0.775, 20.598], [5.364, 7.787, 20.789], [6.692, 10.006, 17.502], [5.301, 3.01, 17.464], [0.112, 7.788, 20.795], [4.249, 2.534, 21.077], [6.835, 7.779, 22.18], [3.499, 10.438, 16.675], [5.692, 5.951, 13.806], [1.584, 0.788, 22.185], [8.134, 6.023, 22.551], [9.5, 2.533, 21.079], [5.278, 9.874, 15.096], [5.688, 2.532, 22.604], [2.88, 9.54, 22.555], [4.47, 7.432, 15.76], [8.599, 6.27, 16.773], [8.632, 4.312, 18.324], [1.647, 7.576, 18.763], [0.028, 2.176, 16.09], [6.962, 8.026, 14.889], [9.366, 6.154, 19.02], [7.964, 0.828, 18.52], [2.835, 4.286, 20.591], [2.885, 6.038, 22.546], [2.882, 2.542, 22.553], [9.502, 6.032, 21.078], [1.21, 1.461, 17.48], [6.351, 7.392, 17.828], [3.892, 2.386, 18.776], [9.498, 9.535, 21.082], [6.833, 0.778, 22.182], [7.025, 4.221, 17.219], [5.691, 6.032, 22.601], [4.252, 6.035, 21.073], [5.78, 6.575, 11.307], [0.114, 4.283, 20.793], [6.589, 2.156, 18.66], [0.473, 0.284, 15.223], [1.589, 4.286, 22.18], [4.247, 9.536, 21.08], [5.687, 9.532, 22.608], [2.835, 0.792, 20.598], [1.339, 4.6, 13.397], [10.015, 4.047, 16.822], [1.888, 5.442, 15.198], [0.737, 7.848, 16.836], [1.426, 9.569, 18.566], [6.532, 6.072, 15.936], [1.316, 1.122, 13.135], [7.476, 9.875, 15.485], [8.058, 5.802, 12.754], [5.987, 9.111, 12.299]]}, "structure_after_r2SCAN": {"cell_angstrom": [10.5, 10.5, 28.0], "elements": "O O Si O O Si O O O O Si Si O Si O O Si Si Si O Si O O O Si Si O O O O Si Si O O O O Si O O O O O Si O Si Si O Si O O O O Si O O O O O O O O Si O Si Si Si O O Si O O O O O Hf O O O O O O Hf Hf Hf Hf O Hf Hf O O O O O O O Hf O Hf O O O O O O Hf O Hf Hf O O Hf O Hf O O O O O Hf Hf Hf O O Hf O O O Hf O O O Hf Hf O O Hf O O O O Hf Hf O O Sc O O O O Gd Gd Sc O O", "tags": "1001110011011110011100101001010001101000000101000011000101100111111101012112212121111221111122222121122112221122212211111111222211122122121122221111111111", "positions_angstrom": [[0.468, 2.296, 11.267], [4.109, 6.675, 7.518], [1.584, 4.051, 8.041], [9.348, 10.559, 12.196], [10.171, 4.811, 11.872], [2.863, 3.622, 10.664], [2.352, 7.379, 5.765], [8.678, 5.124, 7.658], [3.524, 2.212, 10.18], [8.945, 3.519, 9.802], [1.629, 8.667, 6.486], [9.693, 6.268, 12.632], [1.044, 9.275, 12.508], [1.586, 9.032, 9.616], [6.892, 1.051, 11.658], [1.655, 8.47, 8.112], [7.398, 9.168, 8.574], [2.034, 7.93, 12.231], [8.18, 1.198, 12.614], [3.313, 0.953, 13.975], [3.836, 0.393, 6.343], [2.869, 3.189, 7.574], [1.127, 6.617, 12.506], [0.127, 3.354, 7.877], [6.557, 5.701, 12.42], [7.943, 5.652, 6.294], [7.91, 9.407, 5.474], [2.325, 10.459, 9.806], [6.96, 10.434, 7.654], [0.039, 9.247, 10.115], [5.672, 6.67, 7.938], [6.789, 10.482, 6.034], [5.194, 10.15, 5.793], [2.321, 7.99, 10.624], [3.332, 8.022, 13.14], [5.534, 3.272, 6.7], [10.08, 9.218, 11.677], [0.074, 8.82, 5.998], [6.182, 8.06, 8.634], [6.534, 6.389, 6.607], [7.602, 4.289, 5.422], [2.514, 9.981, 6.091], [3.943, 3.288, 6.344], [4.956, 10.5, 10.23], [9.007, 8.393, 6.2], [6.291, 10.182, 11.066], [3.984, 0.674, 7.949], [2.973, 6.073, 6.512], [8.116, 2.613, 7.325], [3.692, 1.853, 5.589], [8.715, 2.697, 12.364], [1.7, 4.15, 9.658], [9.042, 3.619, 8.173], [3.614, 4.779, 5.69], [7.008, 1.477, 5.389], [6.278, 4.329, 11.538], [8.846, 6.849, 5.648], [2.544, 3.584, 12.249], [8.966, 8.951, 16.426], [8.65, 8.45, 7.799], [5.913, 5.393, 8.906], [3.713, 0.747, 9.532], [7.885, 0.928, 14.152], [9.736, 3.308, 11.234], [4.232, 0.724, 15.23], [5.444, 5.241, 10.437], [9.413, 7.792, 12.036], [3.924, 4.827, 10.436], [7.038, 2.917, 6.159], [7.517, 9.616, 10.11], [1.665, 5.462, 7.263], [0.713, 3.011, 14.31], [0.445, 6.223, 22.49], [10.037, 6.0, 14.236], [3.222, 6.194, 16.513], [8.086, 7.964, 20.481], [5.365, 0.969, 20.676], [3.496, 7.629, 17.986], [8.13, 2.712, 22.436], [4.248, 9.905, 18.9], [0.44, 2.723, 22.495], [5.231, 8.192, 13.762], [4.977, 9.006, 17.241], [0.091, 6.128, 16.12], [0.115, 9.98, 16.841], [0.438, 9.726, 22.497], [6.838, 4.464, 22.063], [8.254, 7.97, 18.088], [9.257, 9.71, 18.828], [1.575, 5.946, 17.769], [5.028, 2.029, 15.804], [9.048, 1.098, 16.706], [8.086, 4.462, 20.478], [8.13, 9.709, 22.442], [5.365, 4.469, 20.673], [1.588, 7.974, 22.068], [0.115, 0.971, 20.679], [2.81, 0.852, 18.386], [2.836, 7.98, 20.481], [4.626, 4.932, 16.772], [9.231, 2.688, 18.873], [8.086, 0.961, 20.483], [5.365, 7.972, 20.675], [6.772, 10.05, 17.458], [5.334, 3.132, 17.372], [0.113, 7.974, 20.681], [4.25, 2.72, 20.962], [6.836, 7.964, 22.066], [3.519, 10.575, 16.598], [5.68, 6.056, 13.748], [1.586, 0.974, 22.071], [8.135, 6.208, 22.436], [9.501, 2.718, 20.965], [5.305, 9.963, 15.074], [5.689, 2.717, 22.49], [2.881, 9.725, 22.441], [4.502, 7.544, 15.714], [8.638, 6.412, 16.712], [8.696, 4.504, 18.23], [1.671, 7.757, 18.67], [0.039, 2.324, 16.025], [6.987, 8.121, 14.814], [9.39, 6.354, 18.932], [7.999, 0.971, 18.419], [2.836, 4.472, 20.477], [2.886, 6.224, 22.431], [2.883, 2.727, 22.439], [9.503, 6.218, 20.964], [1.246, 1.626, 17.386], [6.366, 7.503, 17.757], [3.906, 2.545, 18.669], [9.499, 9.721, 20.968], [6.834, 0.964, 22.068], [7.083, 4.299, 17.17], [5.692, 6.218, 22.487], [4.253, 6.221, 20.959], [5.817, 6.636, 11.256], [0.115, 4.469, 20.679], [6.546, 2.187, 18.545], [0.501, 0.436, 15.147], [1.59, 4.471, 22.066], [4.248, 9.721, 20.966], [5.688, 9.717, 22.494], [2.836, 0.978, 20.484], [1.38, 4.706, 13.377], [10.087, 4.209, 16.758], [1.933, 5.579, 15.164], [0.788, 8.013, 16.741], [1.46, 9.736, 18.464], [6.565, 6.153, 15.869], [1.359, 1.244, 13.05], [7.509, 9.965, 15.401], [8.078, 5.884, 12.767], [5.986, 9.199, 12.289]]}, "run_times": ["melt and quench of 2 cells with the learned potential PET-MAD, 64 runs (154 atoms): 2,725 to 5,747 s each on 4 vCPUs (AMD EPYC, Intel Xeon).", "r²SCAN relaxation in VASP, 128 runs (154 atoms): 889 to 4,118 s each on 16 vCPUs (AMD EPYC, Intel Xeon).", "HSE06 single point in VASP, 4 runs (154 atoms): 1,072 to 1,148 s each on 16 vCPUs (AMD EPYC, Intel Xeon)."]}